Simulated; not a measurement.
{"formula": "C13H10BrClN2PdS", "space_group": "P-1", "property": "orbital make-up of the electronic states", "method": {"name": "r²SCAN+rVV10, with Löwdin's projections of the states", "program": "our DFT code", "known_error": "In our tests on 61 crystals, our DFT code and VASP agreed within 0.05 eV on a centre and 1 point on a share nine times in ten, but another choice of orbitals often changes a share by 10 to 60% of itself, and typically moves a centre by 0.1 eV, or by 0.3 for an early metal's d and 0.7 for a metal's p."}, "notes": ["Our DFT code projects the states on free atoms' orbitals, made orthogonal by Löwdin's method, and our own script averages over energy, so counts and shares are approximate.", "A shell's centre is the mean energy of the middle 80% of its filled states, over all its element's atoms, and its marks are the means around their 10% and 90% points. Its count includes its share of the bonds, so a formally empty shell has one too.", "Energies are from the valence-band top, and states are counted down to −12 eV. A shell may have gaps between its marks, so its centre is a mean and needn't be a level. Weight in a distant band can pull a mark far out, and the centre too.", "The shares of the highest filled and the lowest empty state are means over any states that are degenerate with them. Those within 0.3 eV can differ, since a flatter band nearby can outweigh that state.", "The rest of the states lies in shells that aren't named, such as most elements' outer s, or in no orbital, as between the atoms. Most metals' empty p shells aren't projected on, so their neighbours' counts and shares take in part of that weight.", "These states are calculated without spin–orbit coupling, which would split Br 4p."], "caution": "Some of these results are doubtful; see the notes after them.", "structure": {"cell": {"a": 7.195, "b": 8.803, "c": 11.229, "alpha": 106.59, "beta": 92.91, "gamma": 97.86}, "sites": [["N", "2i", 0.2223, 0.0835, 0.0174], ["N", "2i", 0.2641, 0.9423, 0.9807], ["H", "2i", 0.0852, 0.4403, 0.3696], ["H", "2i", 0.0791, 0.4677, 0.8581], ["H", "2i", 0.1384, 0.3616, 0.1445], ["H", "2i", 0.1892, 0.9784, 0.3907], ["H", "2i", 0.2227, 0.381, 0.9478], ["H", "2i", 0.2558, 0.0845, 0.7984], ["H", "2i", 0.2688, 0.3685, 0.7918], ["H", "2i", 0.3205, 0.961, 0.5798], ["H", "2i", 0.3985, 0.6862, 0.5151], ["H", "2i", 0.4296, 0.5383, 0.6718], ["Pd", "2i", 0.2842, 0.8167, 0.1006], ["C", "2i", 0.1181, 0.3224, 0.3236], ["C", "2i", 0.134, 0.2121, 0.3896], ["C", "2i", 0.1456, 0.2776, 0.1981], ["C", "2i", 0.1781, 0.0594, 0.335], ["C", "2i", 0.1899, 0.1253, 0.1413], ["C", "2i", 0.2074, 0.0138, 0.21], ["C", "2i", 0.2199, 0.4423, 0.8761], ["C", "2i", 0.2934, 0.9654, 0.7692], ["C", "2i", 0.3035, 0.8801, 0.8564], ["C", "2i", 0.3276, 0.8947, 0.6473], ["C", "2i", 0.3537, 0.7259, 0.8208], ["C", "2i", 0.3724, 0.74, 0.6111], ["C", "2i", 0.388, 0.6563, 0.698], ["S", "2i", 0.389, 0.6252, 0.9351], ["Br", "2i", 0.3251, 0.6887, 0.2635], ["Cl", "2i", 0.0954, 0.2651, 0.5463]], "relaxed_in": "r²SCAN+rVV10", "starting_structure": "a measured one from the Crystallography Open Database"}, "values": {"filled_shells": {"N 2p": {"electrons_per_atom": 3.1, "centre_eV": -5.27, "lower_mark_eV": -9.3, "upper_mark_eV": -1.3}, "H 1s": {"electrons_per_atom": 0.7, "centre_eV": -5.99, "lower_mark_eV": -10.3, "upper_mark_eV": -3.5}, "Pd 4d": {"electrons_per_atom": 8.8, "centre_eV": -1.99, "lower_mark_eV": -4.9, "upper_mark_eV": -0.4}, "C 2p": {"electrons_per_atom": 2.8, "centre_eV": -4.99, "lower_mark_eV": -9.5, "upper_mark_eV": -1.2}, "S 3p": {"electrons_per_atom": 3.9, "centre_eV": -3.72, "lower_mark_eV": -7.2, "upper_mark_eV": -0.7}, "Br 4p": {"electrons_per_atom": 5.5, "centre_eV": -1.44, "lower_mark_eV": -3.0, "upper_mark_eV": -0.3}, "Cl 3p": {"electrons_per_atom": 5.0, "centre_eV": -3.47, "lower_mark_eV": -6.8, "upper_mark_eV": -1.7}}, "shares_within_0.3_eV_of_the_valence_band_top_percent": {"C 2p": 36, "Br 4p": 22, "Pd 4d": 18, "S 3p": 10, "N 2p": 6, "Cl 3p": 5, "H 1s": 1, "the rest": 3}, "shares_within_0.3_eV_of_the_conduction_band_bottom_percent": {"N 2p": 44, "C 2p": 43, "Pd 4d": 5, "Cl 3p": 2, "Br 4p": 2, "the rest": 4}, "shares_of_the_highest_filled_state_percent": {"Br 4p": 33, "C 2p": 25, "S 3p": 18, "Pd 4d": 15, "N 2p": 3, "Cl 3p": 1, "H 1s": 1, "the rest": 4}, "shares_of_the_lowest_empty_state_percent": {"N 2p": 46, "C 2p": 40, "Pd 4d": 6, "Cl 3p": 2, "Br 4p": 2, "the rest": 4}}, "ground_state": {"method": "r²SCAN+rVV10", "program": "our DFT code", "energy_above_hull_meV_per_atom": 343, "magnetic_order": "none"}, "notes_on_the_results": {"notes": ["What a shell has below the lowest energy that is counted, as in the 2s bands of N, O and F, is left out, so its count can be short. That limit may run through a band here, so the marks and centres of H 1s may depend on it.", "The remaining notes are on the crystal's structure and ground state.", "In our tests on crystals of molecules, so narrow a gap in r²SCAN+rVV10 was typically 25 to 40% narrower than HSE06's."]}, "run_times": {"this_property": ["Our DFT code, r²SCAN+rVV10 single point with density of states (58 atoms, 36 k-points, 336-point k-mesh for the density of states): 2.4 min on 16 vCPUs (AMD EPYC)."]}}